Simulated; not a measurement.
{"formula": "Bi2CuSnSe5", "space_group": "Cmc2_1", "property": "electric field gradients and quadrupole couplings", "method": {"name": "r²SCAN+rVV10", "program": "dft", "known_error": "In our tests on 74 crystals, 83 quadrupole couplings of various elements lay typically 10% from the measured ones, and within 25% four times in five, though small ones can be far off."}, "notes": ["The gradients are for atoms at rest. Vzz is the tensor's principal value of largest size. A coupling is the size of eQVzz/h, for the isotope's tabulated quadrupole moment Q (Stone, IAEA, INDC(NDS)-0833, 2021, and for Bi arXiv:2503.19488). A site's number counts its element's sites in the structure's order. The gradients are calculated with harder PAW data than usual, which can change the gradients at elements other than Bi by about a tenth.", "Spin–orbit coupling is left out, which can move the gradients at and beside Bi and Sn. In our tests it moved some heavy elements' by next to nothing, and Bi's in Bi₂Se₃ by over half.", "The remaining notes are on the crystal's structure and ground state.", "r²SCAN+rVV10 puts Cu's and Ag's filled d levels too high, so such a compound's gap is typically 0.6 to 1.1 eV too narrow, and can close."], "caution": "The crystal's structure or ground state is in some doubt; see the notes after the results.", "values": {"sites": {"Bi1": {"Vzz_1e21_V_per_m2": -17.8, "asymmetry": 0.41, "Vzz_axis": "at 22° to its shortest bond (to Se)", "isotope": "209Bi", "quadrupole_coupling_size_MHz": 182, "highest_NQR_line_MHz": 29.9}, "Bi2": {"Vzz_1e21_V_per_m2": -12.1, "asymmetry": 0.35, "Vzz_axis": "at 45° to its shortest bond (to Se)", "isotope": "209Bi", "quadrupole_coupling_size_MHz": 124, "highest_NQR_line_MHz": 20.4}, "Cu": {"Vzz_1e21_V_per_m2": 1.87, "asymmetry": 0.37, "isotope": "63Cu", "quadrupole_coupling_size_MHz": 9.96, "highest_NQR_line_MHz": 5.09}, "Sn": {"Vzz_1e21_V_per_m2": 3.65, "asymmetry": 0.23}, "Se1": {"Vzz_1e21_V_per_m2": -18.2, "asymmetry": 0.78}, "Se2": {"Vzz_1e21_V_per_m2": -20.0, "asymmetry": 0.12}, "Se3": {"Vzz_1e21_V_per_m2": 11.0, "asymmetry": 0.07}, "Se4": {"Vzz_1e21_V_per_m2": -4.74, "asymmetry": 0.23}, "Se5": {"Vzz_1e21_V_per_m2": -14.4, "asymmetry": 0.03}}}, "structure": {"cell": {"a": 4.035, "b": 17.877, "c": 12.847}, "sites": [["Bi", "4a", 0, 0.0968, 0], ["Bi", "4a", 0, 0.1426, 0.4282], ["Cu", "4a", 0, 0.496, 0.7296], ["Sn", "4a", 0, 0.1998, 0.7335], ["Se", "4a", 0, 0.0492, 0.7935], ["Se", "4a", 0, 0.2874, 0.0868], ["Se", "4a", 0, 0.2951, 0.3934], ["Se", "4a", 0, 0.3639, 0.7722], ["Se", "4a", 0, 0.492, 0.0439]], "relaxed_in": "r²SCAN+rVV10", "starting_structure": "a calculated one from the Alexandria database"}, "ground_state": {"method": "r²SCAN+rVV10", "program": "dft", "energy_above_hull_meV_per_atom": 62, "magnetic_order": "none"}, "notes_on_the_results": {"notes": ["By Löwdin's projections, Bi1's p orbital along the axis of Vzz holds 0.84 electrons, and the two across it 0.77 each on average; Bi2's p orbital along the axis of Vzz holds 0.81 electrons, and the two across it 0.77 each on average. These counts move charge from anions to cations, so they compare only between sites with like neighbours, and to about 0.03 electron. In our tests an imbalance of under 0.2 electron followed the gradient poorly.", "At Cu, Sn, Se1, Se2, Se3, Se4 and Se5, a coarser mesh of k-points may change the gradient by up to a quarter, or by 0.04 × 10²¹ V/m² where it is small.", "The remaining notes are on the crystal's structure and ground state.", "The crystal's relaxation moved far from the starting structure."]}, "run_times": {"this_property": ["r²SCAN+rVV10 single point with electric field gradients, 2 runs (18 atoms, 800 eV cutoff): 1.8 min (192 k-points) and 3.4 min (432 k-points) on 16 vCPUs (AMD EPYC).", "r²SCAN+rVV10 single point (18 atoms, 192 k-points): 79 s on 16 vCPUs (AMD EPYC).", "Together these used 1.7 vCPU-hours."]}}